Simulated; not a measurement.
{"formula": "Sc6Fe2Ag", "space_group": "Immm", "property": "electric field gradients and quadrupole couplings", "method": {"name": "r²SCAN", "program": "dft", "known_error": "In our tests on 74 crystals, none a known magnet or with a U, 83 quadrupole couplings lay typically 10% from the measured ones, but small ones can be far off, and in four salts with nearly degenerate d orbitals Fe's Mössbauer splittings were mostly 1.6 to 3 times too large."}, "notes": ["The gradients are for atoms at rest. Vzz is the tensor's principal value of largest size. A coupling is the size of eQVzz/h, for the isotope's tabulated quadrupole moment Q (Stone, IAEA, INDC(NDS)-0833, 2021). A site's number counts its element's sites in the structure's order.", "The gradients are those of the magnetic state, whose order, uneven filling of the orbitals or slight distortion can give a site a gradient or an asymmetry that the structure's symmetry forbids. Where it makes a site's atoms differ, the largest is given. An NQR line leaves out the hyperfine field of that order, which would split it.", "The remaining notes are on the crystal's structure and ground state.", "r²SCAN puts the magnetic metals Cr, Fe and Co too low in energy beside many of their compounds, so one that has been made can seem unstable, most of all where that element is among its competing phases.", "r²SCAN can give a metal moments that are too large, or that the real one lacks, and can choose the wrong order."], "caution": "Some of these results are doubtful; see the notes after them.", "values": {"sites": {"Sc1": {"Vzz_1e21_V_per_m2": 2.22, "asymmetry": 0.77, "Vzz_axis": "along a", "isotope": "45Sc", "quadrupole_coupling_size_MHz": 11.8, "highest_NQR_line_MHz": 2.37}, "Sc2": {"Vzz_1e21_V_per_m2": -0.96, "asymmetry": 0.31, "Vzz_axis": "at 34° to its shortest bond (to Fe)", "isotope": "45Sc", "quadrupole_coupling_size_MHz": 5.08, "highest_NQR_line_MHz": 1.08}, "Sc3": {"Vzz_1e21_V_per_m2": -3.27, "asymmetry": 0.09, "Vzz_axis": "towards a neighbouring Fe", "isotope": "45Sc", "quadrupole_coupling_size_MHz": 17.4, "highest_NQR_line_MHz": 3.72}, "Fe1": {"Vzz_1e21_V_per_m2": 4.57, "asymmetry": 0.86}, "Fe2": {"Vzz_1e21_V_per_m2": -2.46, "asymmetry": 0.49}, "Ag1": {"Vzz_1e21_V_per_m2": -3.34, "asymmetry": 0.91}, "Ag2": {"Vzz_1e21_V_per_m2": 4.56, "asymmetry": 0.48}}}, "structure": {"cell": {"a": 8.979, "b": 8.809, "c": 9.292}, "sites": [["Sc", "8l", 0, 0.2952, 0.2415], ["Sc", "8m", 0.2049, 0, 0.1823], ["Sc", "8n", 0.28, 0.3157, 0], ["Fe", "4g", 0, 0.1296, 0], ["Fe", "4i", 0, 0, 0.3825], ["Ag", "2b", 0, 0.5, 0.5], ["Ag", "2d", 0.5, 0, 0.5]], "relaxed_in": "r²SCAN", "starting_structure": "a calculated one from the Alexandria database"}, "ground_state": {"method": "r²SCAN", "program": "dft", "energy_above_hull_meV_per_atom": 67, "magnetic_order": "ferrimagnetic"}, "notes_on_the_results": {"notes": ["At Fe1, Fe2, Ag1 and Ag2, a coarser mesh of k-points may change the gradient by up to a quarter, or by 0.04 × 10²¹ V/m² where it is small.", "Where the asymmetry is near 1, Vzz's sign and axis say little."]}, "run_times": {"this_property": ["r²SCAN single point with electric field gradients, 2 runs (18 atoms, spin-polarised): 72 s (256 k-points) and 2.8 min (500 k-points) on 16 vCPUs (Intel Xeon)."]}}